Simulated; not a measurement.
{"formula": "C12H24N2O2", "space_group": "P2_1/c", "property": "band gap", "method": {"name": "HSE06, without phonons or spin–orbit coupling, but for the values that name the coupling", "program": "dft", "known_error": "In our tests on crystals of molecules or rare-gas atoms, HSE06's gap was 2 to 4.6 eV narrower than our G₀W₀'s and 3.8 narrower than one measured band gap, though 0.3 above one edge of absorption."}, "notes": ["HSE06's band edges were sought on its k-mesh, at points where the ground state's bands lie at or near their edges, and where its own levels pointed to a narrower gap. So a place that symmetry doesn't fix is usually taken from those bands, and is only rough.", "Coordinates of k are in the reciprocal axes of the conventional cell."], "values": {"band_gap_eV": 6.29, "gap_type": "indirect", "valence_top_at": "near k = (0.33, 0, −0.44)", "conduction_bottom_at": "zone-boundary point k = (0.5, 0, 0)", "least_direct_gap_eV": 6.38, "least_direct_gap_at": "near k = (0.5, 0.09, 0)", "band_gap_with_spin_orbit_eV": 6.29}, "structure": {"cell": {"a": 10.945, "b": 7.54, "c": 7.219, "beta": 100.16}, "sites": [["C", "4e", 0.0568, 0.0404, 0.4697], ["C", "4e", 0.1932, 0.0171, 0.2373], ["C", "4e", 0.2277, 0.597, 0.5798], ["C", "4e", 0.3157, 0.029, 0.374], ["C", "4e", 0.3538, 0.5227, 0.5523], ["C", "4e", 0.4119, 0.0591, 0.2444], ["H", "4e", 0.0151, 0.5565, 0.7068], ["H", "4e", 0.0381, 0.1803, 0.4313], ["H", "4e", 0.1179, 0.7214, 0.3745], ["H", "4e", 0.1342, 0.0369, 0.5885], ["H", "4e", 0.1678, 0.1505, 0.1794], ["H", "4e", 0.2392, 0.7334, 0.6349], ["H", "4e", 0.3175, 0.1328, 0.4798], ["H", "4e", 0.3327, 0.5975, 0.9485], ["H", "4e", 0.3372, 0.0773, 0.9409], ["H", "4e", 0.4123, 0.6248, 0.5056], ["H", "4e", 0.4286, 0.2011, 0.2298], ["H", "4e", 0.5014, 0.4998, 0.8028], ["O", "4e", 0.1361, 0.595, 0.416], ["N", "4e", 0.0904, 0.561, 0.8132]], "relaxed_in": "r²SCAN+rVV10", "starting_structure": "a measured one from the Crystallography Open Database"}, "ground_state": {"method": "r²SCAN+rVV10", "program": "dft", "energy_above_hull_meV_per_atom": 113, "band_gap_eV": 5.16, "magnetic_order": "none"}, "notes_on_the_results": {"notes": ["Spin–orbit coupling doesn't change the gap in r²SCAN on this structure, and so is taken not to change HSE06's.", "The remaining notes are on the crystal's structure and ground state.", "Its volume ends 6% smaller than in the measured structure from which it began. The calculation leaves out thermal and zero-point expansion."]}, "run_times": {"this_property": ["HSE06 single point with band energies (80 atoms, 12 k-points, bands at 8 k-points): 29 s on 16 vCPUs (AMD EPYC).", "r²SCAN single point, 2 runs (80 atoms): 8 s (24 k-points) and 12 s (75 k-points) on 16 vCPUs (AMD EPYC).", "r²SCAN single point with band energies, 3 runs (80 atoms, 24 k-points): from 9 s (bands at 8 k-points) to 20 s (bands at 70 k-points) on 16 vCPUs (AMD EPYC), summing to 42 s.", "r²SCAN+SOC single point with band energies (80 atoms, 24 k-points, with a search for the band edges over many further k-points): 22 s on 16 vCPUs (AMD EPYC).", "Together these used 30 vCPU-minutes.", "Of these, the runs added for a study of the band edges with spin–orbit coupling (methods run: r²SCAN, r²SCAN+SOC) used 22 vCPU-minutes.", "A calculation may also rest on runs that weren't added for it."]}}